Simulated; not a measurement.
{"formula": "GeS", "space_group": "Pnma", "property": "self-trapping of a carrier as a small polaron", "of": {"carrier": "hole"}, "method": {"name": "r²SCAN+rVV10 supercell at one k-point, searched from several distortions in PBEsol, with the carrier's self-interaction avoided by taking its energy from an orbital of the distorted, neutral cell and its forces from a run with a twentieth of it", "program": "VASP 6.6.1, with our DFT code for the permittivities", "known_error": "In 34 cases in oxides and halides, of which only three were free holes, it agreed with measurement on whether a carrier traps itself."}, "notes": ["A starting distortion around a single atom was calculated for S and Ge.", "The remaining notes are on the crystal's structure and ground state.", "The gap in r²SCAN+rVV10 is typically 20 to 30% too narrow, by our tests."], "values": {"trapping_energy_eV": 0.0}, "structure": {"cell": {"a": 10.573, "b": 3.605, "c": 4.424}, "sites": [["Ge", "4c", 0.1244, 0.25, 0.1302], ["S", "4c", 0.3476, 0.25, 0.9902]], "relaxed_in": "r²SCAN+rVV10", "starting_structure": "a measured one from the Crystallography Open Database"}, "ground_state": {"method": "r²SCAN+rVV10", "program": "our DFT code", "energy_above_hull_meV_per_atom": 20, "magnetic_order": "none"}, "notes_on_the_results": {"notes": ["The supercell has 48 atoms, and its images lie 9.6 Å apart. In that cell, at one mean-value k-point, away from Γ, VASP relaxed four starting distortions with PBEsol, in which none bound the hole, and then the likeliest of them with r²SCAN+rVV10. In r²SCAN+rVV10, at that k-point, the undistorted cell's highest filled orbital is 63% on S and 37% on Ge, counting only what lies within spheres about the atoms.", "No self-trapped hole was found. From the likeliest starting structure it spread too far to count as localised in both functionals, even when the forces that it exerts on the atoms were artificially increased. So the trapping energy is given as 0. A large polaron, wider than the cell, isn't ruled out."]}, "run_times": {"this_property": ["Our DFT code, r²SCAN single point, 2 runs (8 atoms): 4 s (60 k-points) and 7 s (240 k-points) on 4 vCPUs (AMD EPYC).", "Our DFT code, r²SCAN single point with band energies, 2 runs (8 atoms, 60 k-points): 4 s (bands at 14 k-points) and 10 s (bands at 100 k-points) on 4 vCPUs (AMD EPYC).", "Our DFT code, r²SCAN DFPT Γ-point phonons, permittivity and Born charges with their ground state (8 atoms, 120 k-points, 576-point k-mesh for the density and further k-points of its own for the field's response): 55 s on 16 vCPUs (AMD EPYC)."]}}